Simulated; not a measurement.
{"formula": "Co3VSe2S2", "space_group": "Cmm2", "property": "effective masses", "method": {"name": "r²SCAN without spin–orbit coupling or phonons, as the bare bands' conductivity masses, averaged over each edge's carriers at 300 K", "program": "The DFT code and BoltzTraP2 26.3.1", "known_error": "We have no test on magnets or on bands as narrow as its electrons' and holes', whose masses depend strongly on the functional, and whose real carriers often hop as small polarons."}, "notes": ["A carrier's mass is the harmonic mean over directions.", "The distance to the next band is the least at one k-point, among the states within 0.1 eV of the edge.", "The masses are averaged over magnetic domains.", "The moments are held in their order, which a real crystal may have lost at 300 K. Another order, even of nearly the same energy, can halve or double a heavy mass.", "The remaining notes are on the crystal's structure and ground state.", "r²SCAN's large moments can open a gap in a chalcogenide or pnictide of Fe, Co or Ni that is really a metal, as FeSe is, though a real gap may also be over twice as wide.", "r²SCAN can choose the wrong magnetic order, or give one to a crystal that really has none.", "r²SCAN puts the magnetic metals Cr, Fe and Co too low in energy beside many of their compounds, so this crystal's energy above the hull may be too high."], "caution": "Some of these results are doubtful; see the notes after them.", "values": {"electron_mass_mₑ": 3.0, "electron_masses_by_direction_mₑ": {"along b": 2.1, "along a": 2.8, "along c": 6.7}, "electron_density_of_states_mass_mₑ": 5.4, "effective_density_of_conduction_states_at_300_K_per_cm3": 3.2e+20, "distance_to_the_next_conduction_band_of_its_spin_eV": 0.14, "hole_mass_mₑ": 3.7, "hole_masses_by_direction_mₑ": {"along b": 1.9, "along a": 5.5, "along c": 9.0}, "hole_density_of_states_mass_mₑ": 5.0, "effective_density_of_valence_states_at_300_K_per_cm3": 2.8e+20, "distance_to_the_next_valence_band_of_its_spin_eV": 0.01}, "structure": {"cell": {"a": 7.486, "b": 7.789, "c": 5.37}, "sites": [["Co", "2a", 0, 0, 0], ["Co", "4c", 0.25, 0.25, 0.4548], ["V", "2a", 0, 0, 0.5015], ["Se", "4e", 0, 0.253, 0.7416], ["S", "4d", 0.24, 0, 0.2521]], "relaxed_in": "r²SCAN", "starting_structure": "a calculated one from the Open Quantum Materials Database"}, "ground_state": {"method": "r²SCAN", "program": "dft", "energy_above_hull_meV_per_atom": 33, "magnetic_order": "antiferromagnetic"}, "notes_on_the_results": {"notes": ["The gap of these bands, 0.75 eV, is well under HSE06's, 1.75, but HSE06 can overstate the gaps of such compounds, so either may be the nearer.", "The magnetic cell is twice as large as the crystal's primitive cell. That folds the bands, so the next band can be the same one, brought from another wavevector.", "The remaining notes are on the crystal's structure and ground state.", "In its magnetic order, a distortion strains the crystal by up to 0.9% and shifts atoms by up to 0.07 Å, which is averaged out in the structure that is given."]}, "run_times": {"this_property": ["r²SCAN single point with band energies, 6 runs (16 atoms, 128 k-points, spin-polarised): from 26 s (bands at 1 k-point) to 2.1 min (bands at 320 k-points) on 16 vCPUs (AMD EPYC), summing to 9.2 min.", "BoltzTraP2, band interpolation and Boltzmann transport (16 atoms, 16 bands, 558 irreducible k-points): 18 s on 4 vCPUs (AMD EPYC).", "Together these used 2.5 vCPU-hours."]}}